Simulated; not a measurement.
{"formula": "La2ZnRhO6", "space_group": "P2_1/c", "property": "a calculation that gave no result", "of": {"calculation": "small strains"}, "method": {"name": "small strains, for the crystal as relaxed in r²SCAN", "program": "The DFT code for the ground state"}, "notes": ["The remaining notes are on the crystal's structure and ground state.", "r²SCAN can choose the wrong magnetic order, or give one to a crystal that really has none."], "caution": "The crystal's structure or ground state is in some doubt; see the notes after the results.", "structure": {"cell": {"a": 5.586, "b": 5.672, "c": 9.612, "beta": 125.11}, "sites": [["La", "4e", 0.2369, 0.0472, 0.7486], ["Zn", "2a", 0, 0, 0], ["Rh", "2d", 0.5, 0, 0.5], ["O", "4e", 0.1604, 0.2066, 0.4527], ["O", "4e", 0.2572, 0.7152, 0.4559], ["O", "4e", 0.3394, 0.0187, 0.2549]], "relaxed_in": "r²SCAN", "starting_structure": "a measured one from the Crystallography Open Database"}, "ground_state": {"method": "r²SCAN", "program": "dft", "energy_above_hull_meV_per_atom": 0, "magnetic_order": "ferromagnetic", "kind_of_order_is_decided_in_this_method": false}, "notes_on_the_results": {"notes": ["A strained cell's electrons did not reach self-consistency.", "The remaining notes are on the crystal's structure and ground state.", "The magnetic order is undecided, since the lowest states are too close to rank with confidence.", "The gap depends on the order: in r²SCAN and on the same k-points, another state, with opposed spins and no net moment, has a gap of 0.30 eV.", "Without a U, the gap in r²SCAN of a compound with moments on an open d shell can be several times too narrow.", "The ground state leaves out spin–orbit coupling, which is strong on Rh, and can change or remove the moments, and with them the order and any gap."]}, "run_times": {"this_calculation": ["r²SCAN relaxation in a fixed cell for the elastic constants, 6 runs (20 atoms, 630 k-points, spin-polarised): from 7.4 min (7 steps) to 16 min (8 steps) on 16 vCPUs, summing to 67 min.", "r²SCAN relaxation in a fixed cell for the elastic constants, with its SCF unconverged, 4 runs (20 atoms, 630 k-points, spin-polarised): 8.3 to 19 min each on 16 vCPUs (AMD EPYC), summing to 57 min.", "Together these used 33 vCPU-hours."]}}